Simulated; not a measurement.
{"formula": "Tl2TeO3", "space_group": "P2_1/c", "property": "point defect", "of": {"defect": "O vacancy", "site": ["O", "4e", 0.4078, 0.6956, 0.2976]}, "method": {"name": "HSE06 supercell at one k-point, with the atoms held where r²SCAN+rVV10 left them after a search in PBEsol, and corrected for its size", "program": "VASP 6.6.1, with our DFT code for the band gap and the permittivities, and pydefect 0.10.1 for the correction", "known_error": "Seven anion vacancies' levels were 0.5 eV from measured ones on average."}, "notes": ["In such a compound of Tl, HSE06's gap may be too wide as well as too narrow, and the levels' depths err with it.", "The remaining notes are on the crystal's structure and ground state.", "The gap in r²SCAN+rVV10 is typically 20 to 30% too narrow, by our tests."], "caution": "Some of these results are doubtful; see the notes after them.", "structure": {"cell": {"a": 8.877, "b": 4.824, "c": 11.693, "beta": 109.48}, "sites": [["Tl", "4e", 0.0044, 0.2348, 0.3854], ["Tl", "4e", 0.3079, 0.2305, 0.1884], ["Te", "4e", 0.3339, 0.7494, 0.4291], ["O", "4e", 0.1142, 0.7006, 0.3424], ["O", "4e", 0.3312, 0.1384, 0.4265], ["O", "4e", 0.4078, 0.6956, 0.2976]], "relaxed_in": "r²SCAN+rVV10", "starting_structure": "a calculated one from the Materials Cloud three-dimensional crystals database, as copied in the data set Massive Atomic Diversity"}, "values": {"host_band_gap_eV": 3.1, "stable_charges": [2, 0], "further_charges_may_be_stable": true, "transition_levels": [{"charges": "+2/0", "above_valence_band_eV": 1.63, "below_conduction_band_eV": 1.46}]}, "ground_state": {"method": "r²SCAN+rVV10", "program": "our DFT code", "energy_above_hull_meV_per_atom": 0, "magnetic_order": "none"}, "notes_on_the_results": {"notes": ["Charges from +2 to 0 were calculated, in a supercell of 48 atoms whose images lie 9.6 Å apart. There, at one mean-value k-point, away from Γ, VASP relaxed eight defect structures with PBEsol, and then, with r²SCAN+rVV10, the best at each charge that the defect held. A relaxation stops, often at its first step in the second functional, once it is predicted to gain under 4 meV more in the first or 8 meV in the second, and that gain is counted. One that runs out of steps may have up to 50 meV left. The size correction (after Kumagai and Oba) uses a static permittivity of 17 to 20 by axis. Of three sites it is on the one that is lowest at a charge of +2, by 0.00 and 0.65 eV in PBEsol. Its other charges were started only there, and on another site its levels may differ.", "VASP then ran HSE06 on three of the defect's structures and on the perfect cell, with the atoms held. Those are the states that were stable in r²SCAN or might become so, and the hybrid hasn't tested any other charge. The valence-band top is the perfect cell's highest level, moved by r²SCAN's step from its k-point to the true top, and the gap of 3.1 eV is HSE06's by our DFT code. These values leave out spin–orbit coupling, which narrows the ground state's gap by 0.10 eV.", "As the Fermi level rises through the gap, the defect's charge goes from +2 to 0. (+2/0) lies 1.63 eV above the valence-band top and 1.46 eV below the conduction-band bottom. It takes more than one electron at once (negative U), and there the charge +1 lies 0.44 eV higher. No negative state was found to be stable in the gap.", "Counting from the valence-band top, the study from r²SCAN+rVV10's energies, in the same gap, has (+2/0) at 1.48 eV.", "At a charge of +2, one O atom nearby moves 2.8 Å, into the empty site (so that the vacancy is then on that atom's site), and then has 1 Te at 1.85 Å. At a charge of 0, its nearest Te (at first 1.88 Å away) moves about 0.1 Å inwards.", "No run was made at a negative charge, since the search stops where PBEsol shows no level of the defect's own for more electrons, so such a state isn't ruled out.", "At a charge of +2 the vacancy has moved from the site that is named to a neighbouring one, which may be of another kind. Only the nearest neighbours are listed, so longer bonds may be left out."]}, "run_times": {"this_property": ["Our DFT code, r²SCAN single point (24 atoms, 18 k-points): 15 s on 4 vCPUs (AMD EPYC).", "Our DFT code, r²SCAN single point (24 atoms, 96 k-points): 14 s on 16 vCPUs (AMD EPYC).", "Our DFT code, r²SCAN single point with band energies, 4 runs (24 atoms, 18 k-points): from 8 s (bands at 15 k-points) to 21 s (bands at 74 k-points) on 16 vCPUs (AMD EPYC), summing to 54 s.", "Our DFT code, HSE06 single point with band energies (24 atoms, 18 k-points, bands at 2 k-points): 3.0 min on 16 vCPUs (AMD EPYC).", "Our DFT code, r²SCAN single point with band energies (24 atoms, 50 k-points, bands at 4 k-points): 27 s on 4 vCPUs (Intel Xeon Platinum 8175M).", "Our DFT code, r²SCAN DFPT Γ-point phonons, permittivity and Born charges with their ground state (24 atoms, 36 k-points, further k-points of its own for the field's response): 2.1 min on 16 vCPUs (Intel Xeon 6975P-C).", "pydefect, finite-size charge corrections, 10 runs: 2 to 3 s each on 4 vCPUs, summing to 25 s.", "Its runs, timed or not, include those on the perfect crystal, and the semilocal search for the defect's structures."]}}